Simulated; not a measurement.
{"formula": "Rb3SBr", "space_group": "Pnma", "property": "orbital make-up of the electronic states", "method": {"name": "r²SCAN+rVV10, with Löwdin's projections of the states", "program": "our DFT code", "known_error": "In our tests on 61 crystals, our DFT code and VASP agreed within 0.05 eV on a centre and 1 point on a share nine times in ten, but another choice of orbitals often changes a share by 10 to 60% of itself, and typically moves a centre by 0.1 eV, or by 0.3 for an early metal's d and 0.7 for a metal's p."}, "notes": ["Our DFT code projects the states on free atoms' orbitals, made orthogonal by Löwdin's method, and our own script averages over energy, so counts and shares are approximate.", "A shell's centre is the mean energy of the middle 80% of its filled states, over all its element's atoms, and its marks are the means around their 10% and 90% points. Its count includes its share of the bonds, so a formally empty shell has one too.", "Energies are from the valence-band top, and states are counted down to −17 eV. A shell may have gaps between its marks, so its centre is a mean and needn't be a level. Weight in a distant band can pull a mark far out, and the centre too.", "The shares of the highest filled and the lowest empty state are means over any states that are degenerate with them. Those within 0.3 eV can differ, since a flatter band nearby can outweigh that state.", "These states are calculated without spin–orbit coupling, which would split Br 4p and Rb 4p.", "The remaining notes are on the crystal's structure and ground state.", "The gap in r²SCAN+rVV10 is typically 20 to 30% too narrow, by our tests."], "caution": "Some of these results are doubtful; see the notes after them.", "values": {"filled_shells": {"Rb 4p": {"electrons_per_atom": 6.0, "centre_eV": -10.99, "lower_mark_eV": -11.5, "upper_mark_eV": -10.5}, "S 3p": {"electrons_per_atom": 5.4, "centre_eV": -0.26, "lower_mark_eV": -0.5, "upper_mark_eV": -0.1}, "Br 4p": {"electrons_per_atom": 5.8, "centre_eV": -3.13, "lower_mark_eV": -3.4, "upper_mark_eV": -2.9}}, "shares_within_0.3_eV_of_the_valence_band_top_percent": {"S 3p": 93, "the rest": 7}, "shares_within_0.3_eV_of_the_conduction_band_bottom_percent": {"S 3p": 3, "Br 4p": 1, "the rest": 96}, "shares_of_the_highest_filled_state_percent": {"S 3p": 95, "the rest": 5}, "shares_of_the_lowest_empty_state_percent": {"S 3p": 1, "the rest": 99}}, "structure": {"cell": {"a": 8.46, "b": 4.965, "c": 18.077}, "sites": [["Rb", "4c", 0.0124, 0.25, 0.0952], ["Rb", "4c", 0.1375, 0.25, 0.712], ["Rb", "4c", 0.3667, 0.25, 0.952], ["S", "4c", 0.2655, 0.25, 0.5497], ["Br", "4c", 0.1508, 0.25, 0.2985]], "relaxed_in": "r²SCAN+rVV10", "starting_structure": "a calculated one from the Alexandria database"}, "ground_state": {"method": "r²SCAN+rVV10", "program": "our DFT code", "energy_above_hull_meV_per_atom": 34, "magnetic_order": "none"}, "notes_on_the_results": {"notes": ["The highest energy at which Rb 4p holds most of the states is −10.52 eV, and the next band begins 0.80 eV above that.", "The rest of the states lies in shells that aren't named, such as most elements' outer s, or in no orbital, as between the atoms. At the conduction-band bottom it is so large that the named shells are a poor description. Most metals' empty p shells aren't projected on, so their neighbours' counts and shares take in part of that weight."]}, "run_times": {"this_property": ["Our DFT code, r²SCAN+rVV10 single point with density of states (20 atoms, 45 k-points, 231-point k-mesh for the density of states): 48 s on 16 vCPUs (Intel Xeon)."]}}